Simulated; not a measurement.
{"formula": "Ce2Te4O11Cl2", "space_group": "P-1", "property": "electric field gradients and quadrupole couplings", "method": {"name": "r²SCAN", "program": "dft", "known_error": "In our tests on 74 crystals, 83 quadrupole couplings of various elements lay typically 10% from the measured ones, and within 25% four times in five, though small ones can be far off."}, "notes": ["The gradients are for atoms at rest. Vzz is the tensor's principal value of largest size. A coupling is the size of eQVzz/h, for the isotope's tabulated quadrupole moment Q (Stone, IAEA, INDC(NDS)-0833, 2021). A site's number counts its element's sites in the structure's order.", "Spin–orbit coupling is left out, which can move the gradients at and beside Ce and Te. In our tests it moved some heavy elements' by next to nothing, and Bi's in Bi₂Se₃ by over half.", "The remaining notes are on the crystal's structure and ground state.", "The gap in r²SCAN is typically 20 to 30% too narrow, by our tests.", "With spin–orbit coupling a gap in r²SCAN is usually too narrow, so it needn't be nearer the real one than the gap without."], "caution": "The crystal's structure or ground state is in some doubt; see the notes after the results.", "values": {"sites": {"Ce1": {"Vzz_1e21_V_per_m2": 8.01, "asymmetry": 0.25}, "Ce2": {"Vzz_1e21_V_per_m2": 9.91, "asymmetry": 0.4}, "Te1": {"Vzz_1e21_V_per_m2": -45.1, "asymmetry": 0.02}, "Te2": {"Vzz_1e21_V_per_m2": -47.5, "asymmetry": 0.31}, "Te3": {"Vzz_1e21_V_per_m2": -46.8, "asymmetry": 0.27}, "Te4": {"Vzz_1e21_V_per_m2": -53.4, "asymmetry": 0.62}, "Cl1": {"Vzz_1e21_V_per_m2": 8.24, "asymmetry": 0.35, "Vzz_axis": "towards a neighbouring Te", "isotope": "35Cl", "quadrupole_coupling_size_MHz": 16.3, "highest_NQR_line_MHz": 8.3}, "Cl2": {"Vzz_1e21_V_per_m2": 9.33, "asymmetry": 0.42, "Vzz_axis": "towards a neighbouring Te", "isotope": "35Cl", "quadrupole_coupling_size_MHz": 18.4, "highest_NQR_line_MHz": 9.48}, "O1": {"Vzz_1e21_V_per_m2": 9.98, "asymmetry": 0.11, "isotope": "17O", "quadrupole_coupling_size_MHz": 6.18, "highest_NQR_line_MHz": 1.85}, "O2": {"Vzz_1e21_V_per_m2": 11.6, "asymmetry": 0.16, "isotope": "17O", "quadrupole_coupling_size_MHz": 7.18, "highest_NQR_line_MHz": 2.14}, "O3": {"Vzz_1e21_V_per_m2": 8.5, "asymmetry": 0.25, "isotope": "17O", "quadrupole_coupling_size_MHz": 5.26, "highest_NQR_line_MHz": 1.56}, "O4": {"Vzz_1e21_V_per_m2": 10.0, "asymmetry": 0.11, "isotope": "17O", "quadrupole_coupling_size_MHz": 6.2, "highest_NQR_line_MHz": 1.86}, "O5": {"Vzz_1e21_V_per_m2": 11.1, "asymmetry": 0.04, "isotope": "17O", "quadrupole_coupling_size_MHz": 6.89, "highest_NQR_line_MHz": 2.07}, "O6": {"Vzz_1e21_V_per_m2": 11.0, "asymmetry": 0.25, "isotope": "17O", "quadrupole_coupling_size_MHz": 6.8, "highest_NQR_line_MHz": 2.02}, "O7": {"Vzz_1e21_V_per_m2": 11.6, "asymmetry": 0.05, "isotope": "17O", "quadrupole_coupling_size_MHz": 7.17, "highest_NQR_line_MHz": 2.15}, "O8": {"Vzz_1e21_V_per_m2": 11.6, "asymmetry": 0.3, "isotope": "17O", "quadrupole_coupling_size_MHz": 7.2, "highest_NQR_line_MHz": 2.12}, "O9": {"Vzz_1e21_V_per_m2": 8.6, "asymmetry": 0.21, "isotope": "17O", "quadrupole_coupling_size_MHz": 5.32, "highest_NQR_line_MHz": 1.58}, "O10": {"Vzz_1e21_V_per_m2": 11.8, "asymmetry": 0.32, "isotope": "17O", "quadrupole_coupling_size_MHz": 7.29, "highest_NQR_line_MHz": 2.14}, "O11": {"Vzz_1e21_V_per_m2": 11.7, "asymmetry": 0.19, "isotope": "17O", "quadrupole_coupling_size_MHz": 7.25, "highest_NQR_line_MHz": 2.16}}}, "structure": {"cell": {"a": 8.168, "b": 9.762, "c": 10.615, "alpha": 109.41, "beta": 108.99, "gamma": 98.22}, "sites": [["Ce", "2i", 0.1185, 0.3898, 0.3815], ["Ce", "2i", 0.3791, 0.1179, 0.1132], ["Te", "2i", 0.0364, 0.7392, 0.0475], ["Te", "2i", 0.2453, 0.9841, 0.6935], ["Te", "2i", 0.3005, 0.4648, 0.7605], ["Te", "2i", 0.4922, 0.234, 0.5021], ["Cl", "2i", 0.1343, 0.9019, 0.3922], ["Cl", "2i", 0.3935, 0.6192, 0.1222], ["O", "2i", 0.0087, 0.3532, 0.1507], ["O", "2i", 0.0653, 0.8193, 0.653], ["O", "2i", 0.1018, 0.4908, 0.6192], ["O", "2i", 0.1562, 0.175, 0.9742], ["O", "2i", 0.2113, 0.9121, 0.0911], ["O", "2i", 0.3255, 0.2418, 0.3322], ["O", "2i", 0.3265, 0.5932, 0.4395], ["O", "2i", 0.3392, 0.3633, 0.5879], ["O", "2i", 0.3819, 0.0036, 0.8874], ["O", "2i", 0.4216, 0.884, 0.6562], ["O", "2i", 0.4437, 0.6574, 0.8214]], "relaxed_in": "r²SCAN", "starting_structure": "a measured one from the Crystallography Open Database"}, "ground_state": {"method": "r²SCAN", "program": "dft", "energy_above_hull_meV_per_atom": 0, "magnetic_order": "none"}, "notes_on_the_results": {"notes": ["By Löwdin's projections, Cl1's p orbital along the axis of Vzz holds 1.76 electrons, and the two across it 1.93 each on average; Cl2's p orbital along the axis of Vzz holds 1.75 electrons, and the two across it 1.93 each on average. These counts move charge from anions to cations, so they compare only between sites with like neighbours, and to about 0.03 electron. In our tests an imbalance of under 0.2 electron followed the gradient poorly.", "The remaining notes are on the crystal's structure and ground state.", "The ground state's band edges weren't searched for again with spin–orbit coupling, so its gap with that may be too wide."]}, "run_times": {"this_property": ["r²SCAN single point with electric field gradients (38 atoms, 80 k-points): 90 s on 16 vCPUs (AMD EPYC).", "r²SCAN single point (38 atoms, 80 k-points): 93 s on 16 vCPUs (AMD EPYC).", "Together these used 49 vCPU-minutes."]}}